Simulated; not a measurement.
{"formula": "Sr3(PO4)2", "space_group": "R-3m", "property": "point defect", "of": {"defect": "interstitial H"}, "method": {"name": "r²SCAN supercell at one k-point, searched from several starting structures in PBEsol, corrected for its size, and set against HSE06's band edges", "program": "VASP 6.6.1, with our DFT code for the band edges and the permittivity, and pydefect 0.10.1 for the correction", "known_error": "Hydrogen's levels were 0.07 eV from measured ones on average in eight semiconductors, though in wide gaps it came out deep where a shallow state is also seen; formation energies were 0.5 eV off for Schottky and Frenkel pairs, nearly all in halides, and a like calculation of neutral oxygen vacancies was 0.8 eV off."}, "notes": ["Charges from +1 to −1 were calculated, in a supercell of 78 atoms whose images lie 10.6 Å apart. There, at one mean-value k-point, away from Γ, VASP relaxed eleven defect structures with PBEsol, and then, with r²SCAN, the best at each charge that the defect held. A relaxation stops, often at its first step in the second functional, once it is predicted to gain under 4 meV more in the first or 8 meV in the second, and that gain is counted. One that runs out of steps may have up to 50 meV left. The size correction (after Kumagai and Oba) uses a static permittivity of 8.3 to 19.8 by axis.", "Only its likeliest places were calculated, so a lower one may have been missed. Only the nearest neighbours are listed, so longer bonds may be left out. HSE06 often makes so wide a gap too narrow, by a few tenths of an eV or, in the widest, by over 2 eV, so levels may lie further from one edge or both than is given, and one just inside the true gap may be missed. The edges' error also passes into the formation energies of charged states, and of those with a shallow or localised carrier.", "The remaining notes are on the crystal's structure and ground state.", "The gap in r²SCAN is typically 20 to 30% too narrow, by our tests."], "structure": {"cell": {"a": 5.391, "c": 19.821}, "sites": [["Sr", "3a", 0, 0, 0], ["Sr", "6c", 0, 0, 0.2066], ["P", "6c", 0, 0, 0.4067], ["O", "6c", 0, 0, 0.3294], ["O", "18h", 0.156, 0.844, 0.5668]], "relaxed_in": "r²SCAN", "starting_structure": "a measured one from the Crystallography Open Database"}, "values": {"host_band_gap_eV": 7.44, "stable_charges": [1, -1], "transition_levels": [{"charges": "+1/-1", "above_valence_band_eV": 4.79, "below_conduction_band_eV": 2.65}], "formation_energy_with_fermi_level_at_valence_band_top_eV": {"+1": -2.03, "-1": 7.54}, "formation_energy_with_fermi_level_in_mid_gap_eV": 1.69, "growth_for_these_energies": {"favours_the_defect": "most", "chemical_potentials_from_elements_at_0_K_eV": {"H": -0.71}, "in_equilibrium_with": ["H₂ gas at 1000 K and 1 bar"]}}, "ground_state": {"method": "r²SCAN", "program": "our DFT code", "energy_above_hull_meV_per_atom": 0, "magnetic_order": "none"}, "notes_on_the_results": {"notes": ["Aligned by the mean electrostatic potential, HSE06's valence-band top lies 0.83 eV below r²SCAN's, and its conduction-band bottom 0.17 eV above r²SCAN's, whose gap is 6.44 eV with the supercell's settings. Unless it is said below, a deep level stays put while those edges move, so its depth changes by that edge's shift.", "The level (+1/−1) takes more than one electron at once (negative U), and there the charge 0 lies 1.03 eV higher.", "At a charge of +1, it has 1 O at 1.10 Å. At a charge of −1, it has 1 P at 1.52 Å and 1 Sr at 2.34 Å.", "With the Fermi level at the valence-band top, the formation energy is 3.79 eV at a charge of 0. By these runs that charge is never stable.", "H₂ is taken as no richer than at 1000 K and 1 bar, and all else is at 0 K. Steam and hydrogen's other gaseous compounds are counted only as solids at 0 K, so in a crystal that hydrogen reduces easily the true formation energy is higher. With the Fermi level less than 2.03 eV above the valence-band top its energy is below zero, so it would form until it had pushed the Fermi level back."]}, "run_times": {"this_property": ["Our DFT code, r²SCAN single point (13 atoms, 108 k-points): 6 s on 4 vCPUs (AMD EPYC).", "Our DFT code, HSE06 single point with band energies (13 atoms, 36 k-points, bands at 3 k-points): 30 s on 16 vCPUs (AMD EPYC).", "Our DFT code, r²SCAN single point with band energies (13 atoms, 128 k-points, bands at 4 k-points): 10 s on 4 vCPUs (AMD EPYC).", "Our DFT code, r²SCAN DFPT Γ-point phonons, permittivity and Born charges with their ground state (13 atoms, 108 k-points, further k-points of its own for the field's response): 18 s on 16 vCPUs (AMD EPYC).", "pydefect, finite-size charge corrections, 11 runs: 2 to 3 s each on 4 vCPUs (AMD EPYC), summing to 23 s.", "Its runs, timed or not, include those on the perfect crystal, and any on an element, but not those behind its hull of competing phases."]}}